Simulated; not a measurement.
{"formula": "V3O2F6", "space_group": "P-1", "property": "electric field gradients and quadrupole couplings", "method": {"name": "r²SCAN+U (U = 1 eV on V)", "program": "dft", "known_error": "In our tests on 74 crystals, none a known magnet or with a U, 83 quadrupole couplings lay typically 10% from the measured ones, but small ones can be far off, and in four salts with nearly degenerate d orbitals Fe's Mössbauer splittings were mostly 1.6 to 3 times too large."}, "notes": ["The gradients are for atoms at rest. Vzz is the tensor's principal value of largest size. A coupling is the size of eQVzz/h, for the isotope's tabulated quadrupole moment Q (Stone, IAEA, INDC(NDS)-0833, 2021). A site's number counts its element's sites in the structure's order.", "The gradients are those of the magnetic state, whose order, uneven filling of the orbitals or slight distortion can give a site a gradient or an asymmetry that the structure's symmetry forbids. Where it makes a site's atoms differ, the largest is given. An NQR line leaves out the hyperfine field of that order, which would split it.", "The remaining notes are on the crystal's structure and ground state.", "In our tests on five chlorides and bromides, the gap in r²SCAN with a U was up to 1.5 eV too narrow. We have tested no fluoride, whose gap may be several eV too narrow.", "r²SCAN+U can choose the wrong magnetic order, or give one to a crystal that really has none."], "caution": "Some of these results are doubtful; see the notes after them.", "values": {"sites": {"V1": {"Vzz_1e21_V_per_m2": 6.01, "asymmetry": 0.8, "Vzz_axis": "at 74° to its shortest bond (to O)", "isotope": "51V", "quadrupole_coupling_size_MHz": 7.55, "highest_NQR_line_MHz": 1.51}, "V2": {"Vzz_1e21_V_per_m2": 5.8, "asymmetry": 0.1, "Vzz_axis": "at 87° to its shortest bond (to O)", "isotope": "51V", "quadrupole_coupling_size_MHz": 7.29, "highest_NQR_line_MHz": 1.56}, "V3": {"Vzz_1e21_V_per_m2": -2.01, "asymmetry": 0.81, "Vzz_axis": "at 12° to its shortest bond (to O)", "isotope": "51V", "quadrupole_coupling_size_MHz": 2.52, "highest_NQR_line_MHz": 0.502}, "O1": {"Vzz_1e21_V_per_m2": 2.52, "asymmetry": 0.91, "isotope": "17O", "quadrupole_coupling_size_MHz": 1.56, "highest_NQR_line_MHz": 0.419}, "O2": {"Vzz_1e21_V_per_m2": 2.03, "asymmetry": 0.12, "isotope": "17O", "quadrupole_coupling_size_MHz": 1.25, "highest_NQR_line_MHz": 0.375}, "F1": {"Vzz_1e21_V_per_m2": -7.88, "asymmetry": 0.84}, "F2": {"Vzz_1e21_V_per_m2": 10.8, "asymmetry": 0.12}, "F3": {"Vzz_1e21_V_per_m2": 11.0, "asymmetry": 0.33}, "F4": {"Vzz_1e21_V_per_m2": -8.0, "asymmetry": 0.44}, "F5": {"Vzz_1e21_V_per_m2": 9.41, "asymmetry": 0.34}, "F6": {"Vzz_1e21_V_per_m2": 6.88, "asymmetry": 0.76}}}, "structure": {"cell": {"a": 5.065, "b": 7.076, "c": 7.453, "alpha": 101.43, "beta": 91.79, "gamma": 90.63}, "sites": [["V", "2i", 0.2076, 0.3426, 0.18], ["V", "2i", 0.242, 0.3246, 0.687], ["V", "2i", 0.2751, 0.8338, 0.6761], ["O", "2i", 0.1077, 0.5753, 0.6996], ["O", "2i", 0.3529, 0.063, 0.673], ["F", "2i", 0.041, 0.093, 0.1891], ["F", "2i", 0.0881, 0.7857, 0.4402], ["F", "2i", 0.0909, 0.3232, 0.9272], ["F", "2i", 0.4049, 0.3143, 0.4325], ["F", "2i", 0.4231, 0.5706, 0.1912], ["F", "2i", 0.4807, 0.8115, 0.8922]], "relaxed_in": "r²SCAN+U (U = 1 eV on V)", "starting_structure": "a calculated one from the Alexandria database"}, "ground_state": {"method": "r²SCAN+U", "program": "dft", "energy_above_hull_meV_per_atom": 65, "magnetic_order": "antiferromagnetic"}, "notes_on_the_results": {"notes": ["By Löwdin's projections, V1's d orbitals hold 3.10 electrons, and dxy + dx²−y² − (dxz + dyz)/2 − dz² is +0.32, with z along the axis of Vzz; V2's d orbitals hold 3.14 electrons, and dxy + dx²−y² − (dxz + dyz)/2 − dz² is +0.25, with z along the axis of Vzz; V3's d orbitals hold 3.11 electrons, and dxy + dx²−y² − (dxz + dyz)/2 − dz² is +0.25, with z along the axis of Vzz. These counts move charge from anions to cations, so they compare only between sites with like neighbours, and to about 0.03 electron. A positive imbalance makes Vzz more positive, but uneven p orbitals, which aren't counted, often outweigh it.", "Where the asymmetry is near 1, Vzz's sign and axis say little.", "The remaining notes are on the crystal's structure and ground state.", "Another structure of this formula, one from Alexandria in space group P-1 too but with its atoms arranged differently, lies 40 meV per atom below the crystal.", "The electrons with a U may settle in several states, and this is the lowest that a search found in this cell."]}, "run_times": {"this_property": ["r²SCAN+U single point with electric field gradients (44 atoms, 80 k-points, spin-polarised): 1.7 min on 16 vCPUs (Intel Xeon).", "r²SCAN+U single point (44 atoms, 80 k-points, spin-polarised): 2.2 min on 16 vCPUs (AMD EPYC).", "Together these used 62 vCPU-minutes."]}}